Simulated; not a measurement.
{"formula": "BeGeP2", "space_group": "I-42d", "property": "pair of antisites", "of": {"defect": "Be and Ge on each other's sites", "charge": 0}, "method": {"name": "r²SCAN supercell, relaxed in a fixed cell", "program": "dft", "known_error": "It wasn't checked against measurement; in our tests larger cells changed it by up to 0.52 eV, and may change it by more where the two atoms aren't neighbours or leave their sites."}, "notes": ["Two nearby atoms of unlike elements, from among Be and Ge, were exchanged in a supercell of 64 atoms that repeats every 10.4 Å, and all atoms were relaxed in the fixed cell.", "Only the neutral defect was calculated, though in a crystal with a gap a charged one may cost less.", "The remaining notes are on the crystal's structure and ground state.", "The gap in r²SCAN is typically 20 to 30% too narrow, by our tests."], "structure": {"cell": {"a": 5.185, "c": 10.399}, "sites": [["Be", "4a", 0, 0, 0], ["Ge", "4b", 0, 0, 0.5], ["P", "8d", 0.2245, 0.25, 0.125]], "relaxed_in": "r²SCAN", "starting_structure": "a calculated one from the Materials Project"}, "values": {"energy_to_exchange_two_nearby_atoms_eV": 1.0}, "ground_state": {"method": "r²SCAN", "program": "dft", "energy_above_hull_meV_per_atom": 0, "magnetic_order": "none"}, "notes_on_the_results": {"notes": ["The pair is Be–Ge (3.67 Å), whose exchange takes 1.00 eV.", "The mean distance to the atoms that were nearest to each site goes from 2.17 to 2.33 Å with Ge on Be's site (4 P) and from 2.33 to 2.18 Å with Be on Ge's site (4 P).", "The crystal's gap in r²SCAN is 1.14 eV, and the swap leaves no level deep in it, and no free electrons or holes.", "A learned potential (PET-OMat) gave DFT its first guess, and found no other low minimum by pushing the atoms around this pair, leaving aside any in which it goes back."]}, "run_times": {"this_property": ["The learned potential PET-OMat, relaxations of a supercell with an antisite pair (64 atoms, 1 defect position): 27 s on 16 vCPUs (AMD EPYC).", "r²SCAN relaxation in a fixed cell, 2 runs (64 atoms, 9 k-points, 4 steps): 19 to 25 s each on 16 vCPUs (AMD EPYC).", "r²SCAN single point, 3 runs (64 atoms): from 24 s (16 k-points) to 38 s (9 k-points, spin-polarised) on 16 vCPUs (AMD EPYC), summing to 96 s.", "r²SCAN single point, 2 runs (8 atoms): 5 s (72 k-points) and 6 s (128 k-points) on 4 vCPUs (AMD EPYC).", "Together these used 45 vCPU-minutes.", "Its runs, timed or not, include those on the perfect crystal."]}}